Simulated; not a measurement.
{"formula": "YRh4ZnGa2", "space_group": "P4/mmm", "property": "optical response and colour of a metal", "method": {"name": "r²SCAN", "program": "dft", "known_error": "In our tests on 21 metals, its reflectance near 633 nm missed the measured one by 4 percentage points in the median, but by 19 to 28 in copper, TiN and AuAl₂, and in an earlier test by 38 in VN."}, "notes": ["The spectrum is that of independent particles, without local fields or spin–orbit coupling. The free electrons' damping isn't calculated, but taken as 0.1 eV. The transitions between bands are smeared by 0.1 eV, and their lifetimes, which would smooth peaks and dips, are left out.", "A reflectance is a flat surface's at normal incidence, and the colour is that of its mirror reflection in daylight. They and ε are means over polarisations. The film is free-standing and has that mean ε, and the sunlight is AM1.5G. The sphere is far smaller than the wavelength, and a value for a range is a mean over photon energy. The dip is the lowest clear local minimum from 390 to 750 nm, and its place is only rough.", "The lowest plasmon is taken as the first energy at which ε₁ rises through zero with an ε₂ under 2, or under 5 if that zero is sharp. The strongest peak of energy loss can lie far higher. Over 8 eV ε₁ often grazes zero, so the plasmon can be many eV wide, and another zero could have counted. Its energy hasn't been tested against measurement."], "values": {"unscreened_plasma_energy_of_free_electrons_eV": 3.64, "least_unscreened_plasma_energy_over_polarisations_eV": 3.51, "polarisation_of_plasmon_and_onset": "none, as they are those of the mean ε", "lowest_plasmon_eV": 13.77, "interband_onset_eV": null, "reflectance_percent": {"450 nm": 45, "550 nm": 54, "633 nm": 49, "650 nm": 49}, "permittivity_at_633_nm": {"ε1": 7.7, "ε2": 20}, "dip_in_reflectance": {"wavelength_nm": 450, "reflectance_percent": 45}, "interband_ε2": {"0.5 eV": 25, "0.75 eV": 24, "1 eV": 23, "1.25 eV": 22, "1.5 eV": 24, "2 eV": 20, "3 eV": 17, "5 eV": 7.7}, "colour_CIELAB": {"L*": 77, "a*": -4, "b*": 6, "C*": 7}, "sunlight_absorbed_by_an_opaque_piece_percent": 48, "daylight_through_a_10_nm_film_percent": 21, "width_of_hyperbolic_range_eV": 0.0, "absorption_of_a_small_sphere_in_water_um2_per_um3": {"400 to 700 nm": 13, "700 to 1350 nm": 4.9}, "mean_interband_ε2_from_800_to_2500_nm": 23}, "structure": {"cell": {"a": 4.35, "c": 6.283}, "sites": [["Y", "1a", 0, 0, 0], ["Rh", "4i", 0, 0.5, 0.2709], ["Zn", "1d", 0.5, 0.5, 0.5], ["Ga", "1b", 0, 0, 0.5], ["Ga", "1c", 0.5, 0.5, 0]], "relaxed_in": "r²SCAN", "starting_structure": "a calculated one from the Open Quantum Materials Database"}, "ground_state": {"method": "r²SCAN", "program": "dft", "energy_above_hull_meV_per_atom": 30, "magnetic_order": "none"}, "notes_on_the_results": {"notes": ["The free electrons' plasma energy is 3.64 eV (3.7 across c and 3.5 along c). The mean ε₁ first rises through zero at 0.69 eV, but with an ε₂ of 27 that is too damped to count as a plasmon. The lowest zero that is sharp, or has little loss, is the plasmon at 13.77 eV.", "The mean ε₂ of the transitions between bands is already over 1 at 0.3 eV, the lowest energy that is looked at, so no onset is given. A clear window, in which it stays under 1 just above the plasmon, is looked for only where the plasmon lies under 5 eV.", "The absorption of a small sphere of it in water has no strong, clear peak between 0.5 and 5 eV, but rises to 57 μm² per μm³ by 5 eV. The sphere's plasmon needs ε₁ near −3.5 and a small ε₂.", "From 2.83 eV to 4.16 eV, ε₁ is negative for one polarisation and positive for another, and that is the widest of several such stretches. But to count as hyperbolic it has to be larger in size than ε₂ in both, and no such range is 0.05 eV wide. Within that stretch it comes nearest at 3.07 eV, where ε is 3.3 + 16i across c and −3.3 + 17i along c."]}, "run_times": {"this_property": ["r²SCAN single point with independent-particle optics (8 atoms, 490 k-points, 245-point k-mesh for the optics, 122 bands, k·p interpolation between the k-points): 60 s on 4 vCPUs (Intel Xeon)."]}}